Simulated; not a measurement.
{"formula": "Ti2IBr2Cl", "space_group": "Pmn2_1", "property": "a calculation that gave no result", "of": {"calculation": "magnetocrystalline anisotropy", "settings": {"functional": "r2SCAN", "self-consistent": false}}, "method": {"name": "magnetocrystalline anisotropy, for the crystal as relaxed in r²SCAN+U+rVV10 (U = 1.4 eV on Ti)", "program": "dft"}, "notes": ["The remaining notes are on the crystal's structure and ground state.", "In our tests on five chlorides and bromides, the gap in r²SCAN with a U was up to 1.5 eV too narrow.", "r²SCAN+U+rVV10 can choose the wrong magnetic order, or give one to a crystal that really has none."], "caution": "The crystal's structure or ground state is in some doubt; see the notes after the results.", "structure": {"cell": {"a": 3.944, "b": 6.734, "c": 13.041}, "sites": [["Ti", "2a", 0, -0.09, -0.0041], ["Ti", "2a", 0, 0.5778, 0.5], ["I", "2a", 0, 0.9224, 0.6335], ["Br", "2a", 0, 0.2496, 0.3796], ["Br", "2a", 0, 0.253, 0.8843], ["Cl", "2a", 0, 0.5824, 0.0982]], "relaxed_in": "r²SCAN+U+rVV10 (U = 1.4 eV on Ti)", "starting_structure": "a calculated one from the Open Quantum Materials Database"}, "ground_state": {"method": "r²SCAN+U+rVV10", "program": "dft", "energy_above_hull_meV_per_atom": 16, "magnetic_order": "antiferromagnetic"}, "notes_on_the_results": {"notes": ["The anisotropy is not settled, since the spins' response to spin–orbit coupling comes out unstable. An unstable response may be the method's fault, or the calculated collinear order may be no minimum.", "The remaining notes are on the crystal's structure and ground state.", "The crystal's relaxation moved far from the starting structure."]}, "run_times": {"this_calculation": ["r²SCAN single point with force-theorem magnetic anisotropy, stopped by an error, 3 runs (12 atoms, 30 k-points, spin-polarised): 30 to 71 s each on 16 vCPUs, summing to 2.4 min."]}}